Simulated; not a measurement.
{"formula": "FePt3", "space_group": "C2/m", "property": "relaxed structure and formation energy", "method": {"name": "r²SCAN", "program": "our DFT code", "known_error": "On magnetic metals in our tests, it missed measured formation enthalpies by 0.08 eV per atom and volumes by 2% on average. Its competing phases and elements may have used any of our builds. Put on one zero, their energies agreed within 0.13 meV per atom in nine of ten, but about one magnetic run in fifty ended in another state."}, "notes": ["A learned potential took the relaxation's first steps, and DFT finished it. No distortion of lower symmetry was looked for, except any that an order of spins or orbitals brings, so the crystal may be unstable against one.", "The values with spin–orbit coupling rest on a further run, with no atom moved and the spins started along c. All the others leave it out. In our tests on six compounds, our DFT code and VASP differed by 0.01 eV per atom on average in the coupling's effect on the formation energy.", "The hull is built from a list of measured and predicted phases of these elements, in the same method. Most of those were relaxed by a learned potential and then loosely by DFT, which in a few left the potential's cell as it was.", "In our tests the cohesive energies of 22 transition metals missed by 0.4 eV per atom on average, and a compound carries its elements' errors in proportion.", "The states at the Fermi level are averaged over about 0.1 eV.", "A label such as Pt1 counts that element's sites, in the structure's order.", "The formation energy is relative to ferromagnetic bcc Fe and fcc Pt.", "r²SCAN puts the magnetic metals Cr, Fe and Co too low in energy beside many of their compounds, so one that has been made can seem unstable, most of all where that element is among its competing phases. In our tests, the formation energies of CoSb, Co₂P, Zr₂Co, HfCo₂, FeGe, FeSi and Cr₃Si lay about 0.1 to 0.2 eV per atom above measured ones, but those of Pt's alloys with Cr or Fe (CrPt₃, FePt, FePt₃ and Fe₃Pt) lay about as far below.", "r²SCAN can give a metal moments that are too large, or that the real one lacks, and can choose the wrong order."], "caution": "Some of these results are doubtful; see the notes after them.", "structure": {"cell": {"a": 9.185, "b": 2.749, "c": 4.747, "beta": 101.19}, "sites": [["Fe", "2a", 0, 0, 0], ["Pt", "2d", 0, 0.5, 0.5], ["Pt", "4i", 0.2572, 0, 0.7563]], "relaxed_in": "r²SCAN", "before_relaxation": {"source": "a calculated one from the Alexandria database", "space_group": "C2/m", "cell": {"a": 9.211, "b": 2.757, "c": 4.806, "beta": 100.65}, "sites": [["Fe", "2a", 0, 0, 0], ["Pt", "2d", 0, 0.5, 0.5], ["Pt", "4i", 0.2563, 0, 0.7563]]}}, "values": {"formation_energy_eV_per_atom": -0.209, "energy_above_hull_meV_per_atom": 88, "cohesive_energy_eV_per_atom": 5.64, "band_gap_eV": 0.0, "states_at_fermi_level_per_eV_per_atom": 0.82, "unenhanced_sommerfeld_coefficient_mJ_per_K2_per_mol_of_atoms": 1.93, "density_g_per_cm3": 18.11, "volume_Å3_per_atom": 14.7, "magnetic_order": "antiferromagnetic", "kind_of_order_is_decided_in_this_method": false, "net_moment_μB_per_formula_unit": 0.0, "formation_energy_with_spin_orbit_eV_per_atom": -0.194, "band_gap_with_spin_orbit_eV": 0.0, "states_at_fermi_level_with_spin_orbit_per_eV_per_atom": 0.81, "dimensions_of_bonding": 3, "is_polar": false, "nearest_neighbours_Å": {"Fe–Pt": 2.68, "Pt–Pt": 2.72}, "neighbours": {"Fe": "10 Pt (4 at 2.68, 4 at 2.74 and 2 at 2.82 Å) and 2 Fe at 2.75 Å [cuboctahedron]", "Pt1": "8 Pt (2 at 2.74, 2 at 2.75 and 4 at 2.80 Å) and 4 Fe at 2.74 Å [cuboctahedron]", "Pt2": "3 Fe (2 at 2.68 and 1 at 2.82 Å) and 9 Pt at 2.72 to 2.80 Å [cuboctahedron]"}, "lowest_mixture_of_other_formulas": [{"formula": "FePt2", "space_group": "I4/mmm", "share_of_atoms": 0.5, "formation_energy_eV_per_atom": -0.308, "structure_is_from": "Alexandria"}, {"formula": "FePt5", "space_group": "Cmmm", "share_of_atoms": 0.5, "formation_energy_eV_per_atom": -0.225, "structure_is_from": "OQMD"}], "energy_above_that_mixture_meV_per_atom": 58}, "measured": ["Measured on Pt3Fe (isoferroplatinum, Pm-3m): density 18.42 g/cm³ (calculated from X-ray cell).", "Measured on Pt3Fe (isoferroplatinum, Pm-3m): density 18.41 g/cm³ (calculated from X-ray cell).", "Measured on FePt3 (Pm-3m): formation enthalpy -82.78 kJ/mol (high-temperature direct synthesis calorimetry).", "Measured on FePt3 (Pm-3m): formation enthalpy -82.6 kJ/mol (give or take 0.024).", "Measured on FePt3 (Pm-3m): formation enthalpy -82.78 kJ/mol, or -0.2145 eV/atom (high-temperature direct synthesis calorimetry).", "Measured on Pt3Fe (disordered, Fm-3m): saturation moment per atom 1 μB (disordered by plastic deformation, 24.9 at.% Fe).", "Measured on FePt3 (Pm-3m): volume 14.42 Å³/atom (diffraction)."], "notes_on_the_results": {"notes": ["The crystal lies 88 meV per atom above another structure of this formula, a measured one (COD 9013737) in space group Pm-3m. That structure has a formation energy of −0.297 eV per atom and 14.6 Å³ per atom, and is listed with 4 atoms in its primitive cell. On its own mesh of k-points, that structure's gap is zero in r²SCAN.", "The magnetic order is undecided, since the lowest states are too close to rank with confidence."]}, "run_times": {"relaxation_and_ground_state": ["The learned potential PET-OMat, first guess at the structure, which DFT may not use (4 atoms): 11 s on 4 vCPUs (AMD EPYC).", "Our DFT code, r²SCAN single point, 8 runs: from 14 s (4 atoms, 160 k-points, spin-polarised) to 23 s (8 atoms, 294 k-points, spin-polarised, light settings) on 4 vCPUs (Intel Xeon), summing to 2.2 min.", "Our DFT code, r²SCAN single point, 10 runs (spin-polarised): from 7 s (8 atoms, 320 k-points, light settings) to 66 s (8 atoms, 1,728 k-points) on 16 vCPUs, summing to 3.6 min.", "Our DFT code, r²SCAN relaxation, 5 runs (spin-polarised): from 9 s (4 atoms, 640 k-points, 5 steps) to 50 s (4 atoms, 3,456 k-points, 5 steps) on 16 vCPUs, summing to 2.7 min.", "Our DFT code, r²SCAN single point with band energies (8 atoms, 1,728 k-points, bands at 514 k-points, spin-polarised): 87 s on 16 vCPUs (Intel Xeon).", "Our DFT code, r²SCAN single point with density of states (8 atoms, 192 k-points, 1,536-point k-mesh for the density of states, spin-polarised): 11 s on 16 vCPUs (AMD EPYC).", "Our DFT code, r²SCAN+SOC single point with density of states (8 atoms, 192 k-points, 1,536-point k-mesh for the density of states): 54 s on 16 vCPUs (AMD EPYC).", "Together these used 2.5 vCPU-hours."]}}